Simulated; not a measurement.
{"formula": "InAlSe3", "space_group": "Cmc2_1", "property": "electric field gradients and quadrupole couplings", "method": {"name": "r²SCAN+rVV10", "program": "dft", "known_error": "In our tests on 74 crystals, 83 quadrupole couplings of various elements lay typically 10% from the measured ones, and within 25% four times in five, though small ones can be far off."}, "notes": ["The gradients are for atoms at rest. Vzz is the tensor's principal value of largest size. A coupling is the size of eQVzz/h, for the isotope's tabulated quadrupole moment Q (Stone, IAEA, INDC(NDS)-0833, 2021). A site's number counts its element's sites in the structure's order.", "Spin–orbit coupling is left out, which can move the gradients at and beside In. In our tests it moved some heavy elements' by next to nothing, and Bi's in Bi₂Se₃ by over half.", "The remaining notes are on the crystal's structure and ground state.", "The gap in r²SCAN+rVV10 is typically 20 to 30% too narrow, by our tests."], "caution": "Some of these results are doubtful; see the notes after them.", "values": {"sites": {"In": {"Vzz_1e21_V_per_m2": 4.09, "asymmetry": 0.46, "isotope": "115In", "quadrupole_coupling_size_MHz": 76.4, "highest_NQR_line_MHz": 12.5}, "Al": {"Vzz_1e21_V_per_m2": 1.23, "asymmetry": 0.62, "Vzz_axis": "at 80° to its shortest bond (to Se)", "isotope": "27Al", "quadrupole_coupling_size_MHz": 4.34, "highest_NQR_line_MHz": 1.22}, "Se1": {"Vzz_1e21_V_per_m2": 9.65, "asymmetry": 0.82}, "Se2": {"Vzz_1e21_V_per_m2": -6.16, "asymmetry": 0.91}, "Se3": {"Vzz_1e21_V_per_m2": -13.0, "asymmetry": 0.37}}}, "structure": {"cell": {"a": 3.927, "b": 20.327, "c": 6.438}, "sites": [["In", "4a", 0, 0.1652, 0], ["Al", "4a", 0, 0.3828, 0.0633], ["Se", "4a", 0, 0.0638, 0.7053], ["Se", "4a", 0, 0.2784, 0.2465], ["Se", "4a", 0, 0.3973, 0.6995]], "relaxed_in": "r²SCAN+rVV10", "starting_structure": "a calculated one from the Alexandria database"}, "ground_state": {"method": "r²SCAN+rVV10", "program": "dft", "energy_above_hull_meV_per_atom": 8, "magnetic_order": "none"}, "notes_on_the_results": {"notes": ["By Löwdin's projections, Al's p orbital along the axis of Vzz holds 0.52 electrons, and the two across it 0.56 each on average. These counts move charge from anions to cations, so they compare only between sites with like neighbours, and to about 0.03 electron. In our tests an imbalance of under 0.2 electron followed the gradient poorly.", "Where the asymmetry is near 1, Vzz's sign and axis say little.", "The remaining notes are on the crystal's structure and ground state.", "The crystal lies 8 meV per atom above another structure of this formula, one from the Materials Project in space group P6_1."]}, "run_times": {"this_property": ["r²SCAN+rVV10 single point with electric field gradients (10 atoms, 144 k-points): 31 s on 4 vCPUs (AMD EPYC).", "r²SCAN+rVV10 single point (10 atoms, 144 k-points): 41 s on 4 vCPUs (AMD EPYC).", "Together these used 4.8 vCPU-minutes."]}}